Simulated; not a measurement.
{"formula": "In2AsP", "space_group": "P-4m2", "property": "point defect", "of": {"defect": "As on In's site"}, "method": {"name": "HSE06 supercell at one k-point, with the atoms held where r²SCAN+rVV10 left them after a search in PBEsol, and corrected for its size", "program": "VASP 6.6.1, with our DFT code for the band gap and the permittivities, our DFT code for the step to the valence-band top, and pydefect 0.10.1 for the correction", "known_error": "This sort of defect wasn't checked systematically, but donors' levels deeper than 0.1 eV were 0.3 eV from measured ones on average, and anion vacancies' 0.5 eV. Any check of this hybrid's levels against measurement, here or in the notes, used r²SCAN's step from the supercell's highest filled level to the valence-band top. None was repeated with the hybrid's own step, which is used here. That step is calculated in our DFT code, and is taken to be the same in VASP."}, "notes": ["Charges from +2 to 0 were calculated, in a supercell of 48 atoms whose images lie 11.2 Å apart. There, at one mean-value k-point, away from Γ, VASP relaxed eight defect structures with PBEsol, and then, with r²SCAN+rVV10, the best at each charge that the defect held. A relaxation stops, often at its first step in the second functional, once it is predicted to gain under 4 meV more in the first or 8 meV in the second, and that gain is counted. One that runs out of steps may have up to 50 meV left. The size correction (after Kumagai and Oba) uses a static permittivity of 13.9 to 14.0 by axis.", "Only the nearest neighbours are listed, so longer bonds may be left out."], "caution": "Some of these results are doubtful; see the notes after them.", "values": {"host_band_gap_eV": 0.88, "stable_charges": [2, 1, 0], "further_charges_may_be_stable": true, "transition_levels": [{"charges": "+2/+1", "above_valence_band_eV": 0.45, "below_conduction_band_eV": 0.44}, {"charges": "+1/0", "above_valence_band_eV": 0.74, "below_conduction_band_eV": 0.14}]}, "structure": {"cell": {"a": 4.231, "c": 5.98}, "sites": [["In", "2g", 0, 0.5, 0.2578], ["As", "1a", 0, 0, 0], ["P", "1c", 0.5, 0.5, 0.5]], "relaxed_in": "r²SCAN+rVV10", "starting_structure": "a calculated one from the Materials Project"}, "ground_state": {"method": "r²SCAN+rVV10", "program": "our DFT code", "energy_above_hull_meV_per_atom": 5, "magnetic_order": "none"}, "notes_on_the_results": {"notes": ["VASP then ran HSE06 on three of the defect's structures and on the perfect cell, with the atoms held. Those are the states that were stable in r²SCAN or might become so, and the hybrid hasn't tested any other charge. The valence-band top is the perfect cell's highest level, moved by HSE06's own step from its k-point to the true top, and the gap of 0.9 eV is HSE06's by our DFT code. The step from the perfect cell's highest filled level to the valence-band top is 0.16 eV, by two HSE06 runs in our DFT code on r²SCAN+rVV10's structures: the perfect supercell at its one k-point, and the crystal's own cell on a k-mesh. Having only one k-point shifts that level, usually downwards through the exact exchange, and counting the step from it cancels that error.", "As the Fermi level rises through the gap, the defect's charge goes from +2 to +1, then 0. (+2/+1) lies 0.45 eV above the valence-band top and 0.44 eV below the conduction-band bottom. (+1/0) lies 0.74 eV above the valence-band top and 0.14 eV below the conduction-band bottom. No negative state was found to be stable in the gap.", "Counting from the valence-band top, the study from r²SCAN+rVV10's energies, in the same gap, has (+2/+1) at 0.32 eV; (+1/0) at 0.67 eV.", "At a charge of +2, it has 2 P at 2.38 Å and 2 As at 2.48 Å, where In had 2 P at 2.56 Å and 2 As at 2.62 Å. At a charge of +1, with one unpaired electron and 76% of the atoms' spin on three As and two P, it has 2 P at 2.45 Å and 2 As at 2.55 Å, where In had 2 P at 2.56 Å and 2 As at 2.62 Å. At a charge of 0, it has 2 P at 2.56 Å and 2 As at 2.60 Å, where In had 2 P at 2.56 Å and 2 As at 2.62 Å.", "No run was made at a negative charge, since the search stops where PBEsol shows no level of the defect's own for more electrons, so such a state isn't ruled out.", "Another form of this crystal is 3 meV per atom lower, so this one may be unstable to a distortion that this supercell can't hold.", "The remaining notes are on the crystal's structure and ground state.", "At its size, the gap in r²SCAN+rVV10 is typically 20 to 40% too narrow, by our tests, and can be under half the real one."]}, "run_times": {"this_property": ["Our DFT code, r²SCAN single point, 2 runs (4 atoms): 4 s (96 k-points) and 6 s (392 k-points) on 4 vCPUs (AMD EPYC).", "Our DFT code, r²SCAN single point with band energies, 3 runs (4 atoms): from 6 s (216 k-points, bands at 3 k-points) to 10 s (216 k-points, bands at 123 k-points) on 4 vCPUs (AMD EPYC), summing to 22 s.", "Our DFT code, HSE06 single point (4 atoms, 245 k-points): 21 s on 16 vCPUs (AMD EPYC).", "Our DFT code, r²SCAN DFPT Γ-point phonons, permittivity and Born charges with their ground state (4 atoms, 392 k-points, further k-points of its own for the field's response): 32 s on 16 vCPUs (AMD EPYC).", "pydefect, finite-size charge corrections, 13 runs: 2 to 3 s each on 4 vCPUs (AMD EPYC), summing to 28 s.", "Our DFT code, HSE06 single point of the perfect supercell for the step to the valence-band top (48 atoms, 1 k-point): 8 s on 16 vCPUs (Intel Xeon).", "Our DFT code, HSE06 single point with band edges for the step to the valence-band top (4 atoms, 180 k-points): 4 s on 16 vCPUs (Intel Xeon).", "Its runs, timed or not, include those on the perfect crystal, and the semilocal search for the defect's structures."]}}